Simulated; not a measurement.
{"formula": "TaNb2Pd8", "space_group": "C2/m", "property": "plasma frequency and Fermi velocity", "method": {"name": "r²SCAN", "program": "The DFT code and BoltzTraP2 26.3.1", "known_error": "In our tests on 28 metals, its plasma frequencies missed the measured ones by 13% in the median and were mostly too high, most of all in the magnets Fe and FeSn, at 1.7 and 2.6 times the measured."}, "notes": ["BoltzTraP2 interpolated the bands from 914 irreducible k-points. The sums over the Fermi surface are at 300 K, without spin–orbit coupling. The plasma frequency is Drude's, unscreened. All electrons are taken to have one mean free path λ, which isn't calculated. Correlations that make electrons heavier are left out."], "values": {"plasma_frequency_eV": 2.88, "rms_fermi_velocity_1e5_m_per_s": 2.65, "resistivity_times_mean_free_path_1e-16_ohm_m2": 17.5, "lowest_plasma_frequency_eV": 2.32, "highest_plasma_frequency_eV": 3.38, "resistivity_times_mean_free_path_along_best_axis_1e-16_ohm_m2": 12.0, "resistivity_times_mean_free_path_along_worst_axis_1e-16_ohm_m2": 26.4}, "structure": {"cell": {"a": 14.19, "b": 3.953, "c": 6.404, "beta": 108.13}, "sites": [["Ta", "2a", 0, 0, 0], ["Nb", "4i", 0.2819, 0, 0.3476], ["Pd", "4i", 0.0981, 0, 0.4454], ["Pd", "4i", 0.1796, 0, 0.9109], ["Pd", "4i", 0.3589, 0, 0.8106], ["Pd", "4i", 0.4582, 0, 0.2637]], "relaxed_in": "r²SCAN", "starting_structure": "a calculated one from the Alexandria database"}, "ground_state": {"method": "r²SCAN", "program": "dft", "energy_above_hull_meV_per_atom": 77, "magnetic_order": "none"}, "notes_on_the_results": {"notes": ["The plasma frequency is 3.38 eV along b, 2.83 at 22° from [101] and 2.32 at 21° from [10−1], with a root mean square of 2.88. On their own k-mesh, these sums have 0.70 states per eV and atom at the Fermi level.", "The resistivity times λ is 12.0 × 10⁻¹⁶ Ω m² along b, 19.7 at 19° from [101] and 26.4 at 24° from [10−1], with a harmonic mean of 17.5."]}, "run_times": {"this_property": ["r²SCAN single point with band energies, 5 runs (11 atoms, 270 k-points): from 16 s (bands at 121 k-points) to 27 s (bands at 320 k-points) on 16 vCPUs, summing to 1.9 min.", "BoltzTraP2, band interpolation and Boltzmann transport, 3 runs (11 atoms, 6 bands): from 4 s (121 irreducible k-points) to 6 s (914 irreducible k-points) on 4 vCPUs (Intel Xeon), summing to 15 s.", "Together these used 31 vCPU-minutes."]}}